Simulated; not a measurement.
{"formula": "SmRh2", "space_group": "Fd-3m", "property": "relaxed structure and ground state", "method": {"name": "PBE", "program": "our DFT code", "in_general": "The crystal is relaxed with density functional theory in our DFT code, a plane-wave PAW code, using PBE, a GGA functional, with spin. DFT starts from a learned potential's guess (PET-MAD or PET-OMat) where that lies near the starting structure, and from the starting structure too where the guess goes far. A few collinear magnetic orders are tried wherever a moment survives, and the relaxation keeps the starting symmetry unless such an order lowers it. All this is at 0 K, for perfectly ordered crystals, without zero-point energy, spin–orbit coupling, a Hubbard U or long-range dispersion forces.", "caveats": ["Holding 4f in the core can leave false steps in formation energy against La and Lu, which keep it in the valence. We haven't measured them in PBE. A frozen 4f shell overstates the lanthanides' contraction. In our r²SCAN tests against measured cells, insulators' volumes were typically 2% too large with Pr or Nd and 1 to 2% too small with Dy to Tm, against 0.5% too large with Y, La or Lu.", "Our PAW files hold the 4f electrons of Sm in the core, as those of a trivalent ion, so its 4f moments and levels are left out unless a method treats that shell by name."]}, "notes": ["Sm is calculated as trivalent, with its 4f electrons held in the core, so their moment and levels are left out. Its PAW file is pslibrary's, regenerated by Quantum ESPRESSO 7.5's atomic code with an added f projector that was set by agreement with VASP.", "Holding 4f in the core can leave false steps in formation energy against La and Lu, which keep it in the valence. We haven't measured them in PBE. A frozen 4f shell overstates the lanthanides' contraction. In our r²SCAN tests against measured cells, insulators' volumes were typically 2% too large with Pr or Nd and 1 to 2% too small with Dy to Tm, against 0.5% too large with Y, La or Lu."], "structure": {"origin_choice": 2, "cell": {"a": 7.611}, "sites": [["Sm", "8a", 0.125, 0.125, 0.125], ["Rh", "16d", 0.5, 0.5, 0.5]], "relaxed_in": "PBE", "starting_structure": "a measured one from the Crystallography Open Database", "before_relaxation": {"space_group": "Fd-3m", "origin_choice": 2, "cell": {"a": 7.54}, "sites": [["Sm", "8a", 0.125, 0.125, 0.125], ["Rh", "16d", 0.5, 0.5, 0.5]]}}, "values": {"volume_Å3_per_atom": 18.37, "density_g_per_cm3": 10.73, "formation_energy_eV_per_atom": -0.682, "band_gap_eV": 0.0, "magnetic_order_without_4f_moments": "none"}, "measured": ["Measured at an unlisted temperature: a = 7.540 Å (Zeitschrift für Metallkunde 64, 197, 1973; COD 1538084). The relaxed volume is 2.9% larger."], "notes_on_the_results": {"notes": ["Relaxed SmRh₂: space group Fd-3m, 6 atoms in the primitive cell, 18.37 Å³ per atom, 10.73 g/cm³", "Neighbours: Sm has 12 Rh at 3.16 Å and 4 Sm at 3.30 Å. Rh has 6 Rh at 2.69 Å and 6 Sm at 3.16 Å [icosahedron].", "Formation energy: −0.682 eV per atom, from rhombohedral Sm (space group R-3m) and fcc Rh (space group Fm-3m).", "Magnetism: no moments. No lower state came from starting with parallel spins. Sm's 4f moment is left out, since its 4f electrons are held in the core.", "Band gap (PBE): none, so it is a metal. The density of states at the Fermi level, averaged over about 0.1 eV, is 0.48 per eV per atom."]}, "run_times": {"this_calculation": ["The learned potential PET-OMat, first guess at the structure, which DFT may not use (6 atoms): 7 s on 4 vCPUs (AMD EPYC).", "Our DFT code, PBE single point, 5 runs (6 atoms): from 2 s (7×7×7 k-mesh, light settings) to 6 s (7×7×7 k-mesh, spin-polarised, light settings) on 4 vCPUs (AMD EPYC), summing to 19 s.", "Our DFT code, PBE relaxation (6 atoms, 7×7×7 k-mesh, 5 steps): 9 s on 4 vCPUs (AMD EPYC).", "Our DFT code, PBE single point with band energies (6 atoms, 432 k-points, bands at 72 k-points): 5 s on 4 vCPUs (AMD EPYC).", "Together these used 2.7 vCPU-minutes."]}}